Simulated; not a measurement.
{"formula": "GeSe", "space_group": "Pnma", "property": "large polarons", "method": {"name": "r²SCAN+rVV10, by Fröhlich's model and Feynman's solution of it, from the band masses, the Born charges and the vibrations at Γ, with the response to a field in r²SCAN", "program": "dft", "known_error": "In our tests on six simple semiconductors and halides, the electrons' coupling lay within 20% of the value that follows from measurements in five (listed by Devreese, arXiv:cond-mat/0004497) and was half of it in CuCl (whose measured phonon we took from memory), and holes, edges of d or f bands and compounds of Pb, Bi or Po weren't tested."}, "notes": ["Spin–orbit coupling is left out. Where the edge is made of the p, d or f levels of Se, it can change a mass severalfold, and the other values change with the mass.", "Masses are in electron masses, at the polar phonons' energy from each band edge, and α is the Fröhlich coupling. The model leaves out short-range forces, which can trap a carrier whatever its α.", "The remaining notes are on the crystal's structure and ground state.", "A real form can lie above another if it is made at high pressure or temperature. DFT can also misrank two forms, as r²SCAN puts rutile above anatase, and hcp Co above bcc."], "caution": "Some of these results are doubtful; see the notes after them.", "values": {"electron_frohlich_coupling": 0.405, "electron_polaron_binding_meV": 10, "electron_polaron_mass_m_e": 0.29, "hole_frohlich_coupling": 0.688, "hole_polaron_binding_meV": 18, "hole_polaron_mass_m_e": 1.3, "mean_longitudinal_polar_phonon_meV": 26}, "structure": {"cell": {"a": 10.957, "b": 3.798, "c": 4.547}, "sites": [["Ge", "4c", 0.1242, 0.25, 0.1164], ["Se", "4c", 0.3518, 0.25, 0.9896]], "relaxed_in": "r²SCAN+rVV10", "starting_structure": "a measured one from the Crystallography Open Database"}, "ground_state": {"method": "r²SCAN+rVV10", "program": "dft", "energy_above_hull_meV_per_atom": 29, "magnetic_order": "none"}, "notes_on_the_results": {"notes": ["ε∞ is 12.69 and ε₀ is 19.1, and 1/ε∞ − 1/ε₀, as a mean over directions, is 0.0263. The longitudinal polar modes that screen most lie between 22 and 29 meV.", "Electrons, at Γ: the conductivity mass is 0.26, and α uses ⟨√m⟩² = 0.44. Summed over the polar modes, α is 0.40, and with a mean phonon of 26 meV the length √(ħ/2mω) is 18.4 Å. The polaron is bound by 10.5 meV, and its mass is 0.29. With the band's anisotropy, the coupling is taken to add to the polaron's mass as α = 0.66 would in a round band. By direction and band, the masses run from about 0.091 to 2.0 or more, so one mass stands for them only roughly.", "Holes, at Γ: the conductivity mass is 1.2, and α uses ⟨√m⟩² = 1.3. Summed over the polar modes, α is 0.69, and with a mean phonon of 26 meV the length √(ħ/2mω) is 10.8 Å. The polaron is bound by 17.9 meV, and its mass is 1.3. By direction and band, the masses run from about 0.68 to 2.0 or more, so one mass stands for them only roughly. Another valley, 0.07 eV further from the gap, is left out.", "With so narrow a calculated gap, ε∞ and a light band's mass can be far off, and the polarons' values with them.", "The remaining notes are on the crystal's structure and ground state.", "The crystal lies 29 meV per atom above another structure of this formula, one from Alexandria in space group R-3m.", "At its size, the gap in r²SCAN+rVV10 is typically 20 to 40% too narrow, by our tests, and can be under half the real one."]}, "run_times": {"this_property": ["r²SCAN+rVV10 finite-difference Γ-point phonons with their ground state (8 atoms, 120 k-points): 2.5 min on 16 vCPUs (AMD EPYC).", "r²SCAN DFPT permittivity and Born charges with their ground state (8 atoms, 120 k-points, 288-point k-mesh for the field's response in a reduced basis): 3.1 min on 16 vCPUs (AMD EPYC).", "r²SCAN+rVV10 single point with band energies, 6 runs (8 atoms, 60 k-points): from 8 s (bands at 56 k-points) to 21 s (bands at 7 k-points) on 4 vCPUs, summing to 79 s.", "Together these used 95 vCPU-minutes."]}}